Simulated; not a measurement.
{"formula": "SmCuS2", "space_group": "P2_1/c", "property": "band gap under pressure", "method": {"name": "r²SCAN, from cells of slightly less and more volume with the shape and atoms relaxed, at 0 K", "program": "our DFT code", "known_error": "In our tests of r²SCAN on nine mostly stiff crystals without moments, the gap's dE/d ln V was on average 1.0 eV from the measured one and its dE/dP 7 meV per GPa, though a soft crystal's error per GPa can be many times that; none of those tests used our PAW files with 4f in the core."}, "notes": ["With 4f held in the core, the band edges are those of the other electrons, and the real crystal may have a 4f level between them.", "The remaining notes are on the crystal's structure and ground state.", "Sm is calculated as trivalent, with its 4f electrons held in the core, so their moment and levels are left out. Its PAW file is pslibrary's, regenerated with an added f projector that was set by agreement with VASP.", "Sm's empty 4f level may really lie below the conduction band, and narrow the gap.", "r²SCAN puts Cu's and Ag's filled d levels too high, so such a compound's gap is typically 0.6 to 1.1 eV too narrow, and can close."], "caution": "Some of these results are doubtful; see the notes after them.", "structure": {"cell": {"a": 6.456, "b": 7.105, "c": 6.804, "beta": 97.62}, "sites": [["Sm", "4e", 0.1919, 0.0504, 0.3015], ["Cu", "4e", 0.4209, 0.6586, 0.4462], ["S", "4e", 0.0818, 0.726, 0.498], ["S", "4e", 0.4118, 0.1151, 0.7221]], "relaxed_in": "r²SCAN", "starting_structure": "a measured one from the Crystallography Open Database"}, "values": {"gap_slope_with_pressure_meV_per_GPa": 2.5, "gap_slope_with_log_volume_eV": -0.2, "least_direct_gap_slope_with_log_volume_eV": -0.2, "hydrostatic_bulk_modulus_GPa": 83.4}, "ground_state": {"method": "r²SCAN", "program": "our DFT code", "energy_above_hull_meV_per_atom": 0, "band_gap_eV": 1.41, "magnetic_order_without_4f_moments": "none"}, "notes_on_the_results": {"notes": ["With 2% less and more volume (steps of 0.02 in ln V), and the shape and atoms relaxed, the pressure changes by +1.74 and −1.60 GPa, which is a bulk modulus of 83.4 GPa. Each 1% of volume changes a by 0.43%, b by 0.23% and c by 0.34%, and the angles too.", "The r²SCAN gap changes by +1 meV when squeezed and by −7 meV when stretched, so dE/d ln V is −0.20 eV and dE/dP is 2.5 meV per GPa. The two sides differ, so that slope is rough.", "The gap stays direct, so the least direct gap has nearly the same slope.", "A slope of under 1 eV in the volume is within the method's error, so even its sign is unsure.", "The remaining notes are on the crystal's structure and ground state.", "Learned potentials relaxed some other structures of this formula and put them higher, and DFT didn't calculate them, so one may still be lower."]}, "run_times": {"this_property": ["Our DFT code, r²SCAN relaxation in a fixed cell, 9 runs (16 atoms, 126 k-points): from 12 s (1 step) to 32 s (5 steps) on 16 vCPUs, summing to 3.2 min.", "Our DFT code, r²SCAN single point with band energies, 3 runs (16 atoms, 36 k-points, bands at 54 k-points): 6 to 11 s each on 16 vCPUs (AMD EPYC), summing to 26 s.", "Together these used 58 vCPU-minutes."]}}